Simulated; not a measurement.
{"material": "P4/mmm TiAlN₂(001) [rock salt (100)] on Fm-3m Ca(100)", "family": "joints between two conductors", "design": {"substrate": "Ca", "film": "TiAlN2", "fit": 1}, "method": "One abrupt interface between two stoichiometric slabs in vacuum, at 0 K, with the film strained to the substrate. Indices are on the axes of each space group's standard setting. Each crystal was relaxed beforehand in r²SCAN+rVV10 in VASP. The learned potential PET-MAD ranked its faces and endings, and with D3 chose the arrangement, and but for magnetic metals and some other magnets set the film's thinning and inner displacements and each slab's far face, which DFT holds as they are. r²SCAN+rVV10 in our DFT code (PAW, 480 eV, dipole correction) relaxed up to 6 Å on each side of the interface, and the same atoms of each slab alone, for up to three pairs of endings. The values are those of the pair with the highest work of separation less the cost of its two cuts, which is the potential's less what the bare slabs gain in DFT.", "check_against_measurements": {"summary": "The works were compared with published values for 30 pairs. The 6 pairs of solid elements, whose values rest on estimated surface energies, were 0.27 J/m² off (root mean square), but the 24 of a metal on a carbide, nitride or boride, mostly measured as liquid drops and then raised by 28% (the median by which the solid metals' calculated surface energies exceed their liquids' measured surface tensions), were 1.3 J/m² too high on average, and their differences hardly beat predicting none (1.15 against 1.26 J/m²). The work functions of 41 faces, nearly all of elements, were 0.31 eV off, and 0.11 eV too low on average. Works between other compounds, and the distance, are unchecked. About a fifth of the library was added after this comparison: most of its magnets, ordered alloys and semimetals, every crystal of over 24 atoms, and those with Pr, Nd or a noble gas.", "properties": {"work of separation": {"bar": "missed, with an error in a change of 1.18 J/m², against a bar of 0.45 and 1.44 for predicting no change", "least_change_taken_as_resolved": "1.45 J/m²"}, "contact potential": {"bar": "missed, with an error in a change of 0.41 eV, against a bar of 0.30 and 0.82 for predicting no change", "least_change_taken_as_resolved": "0.45 eV"}}}, "warnings": ["Under this face, TiAlN₂'s ordered cell has planes with unlike shares of Al and Ti, where a random alloy's are alike. So its bare levels and the values belong to this ordering and ending, and needn't be the alloy's.", "TiAlN₂ is a small ordered cell, which stands for a crystal whose mixed atoms are usually disordered.", "Nothing tests how far the two crystals would react in time, or whether this interface could be grown. Other faces, endings or oxygen contents can give very different values."], "substrate": {"formula": "Ca", "space_group": "Fm-3m", "lattice_lengths_A": [5.555, 5.555, 5.555], "face": "(100)", "cells_in_the_ending": 1, "outer_planes_before_relaxing": "Ca, Ca at 2.8 Å", "bare_work_function_eV": 2.85}, "film": {"formula": "TiAlN2", "space_group": "P4/mmm", "lattice_lengths_A": [2.923, 2.923, 4.207], "face": "(001)", "cells_in_the_ending": 1, "outer_planes_before_relaxing": "TiN, AlN at 2.1 Å", "on_the_relaxed_bare_face": "each element's outermost atom lies at a depth of 0.0 Å for N, 0.0 Å for Ti and 2.1 Å for Al", "note": "The lattice lengths are the unstrained crystal's, and the bare levels the strained film's.", "bare_work_function_eV": 1.65}, "fit": "9 cells of TiAlN₂(001) on 5 of Ca(100), with [010] along [01-3], in 77.1 Å² and 133 atoms; the film is strained by +0.1% and +0.1% in the plane and +0.2% along its normal", "values": {"work_of_separation_J_per_m2": 0.84, "shortest_distance_across_A": 2.79, "contact_potential_eV": -1.2}, "standard_errors": {}, "definitions": {"work_of_separation_J_per_m2": "The energy to part the interface into two relaxed slabs, with the film still strained.", "shortest_distance_across_A": "The shortest distance between an atom of the substrate and one of the film.", "contact_potential_eV": "The film's work function less the substrate's, on the bare faces that join."}, "search": ["the learned potential PET-MAD, with D3's dispersion, relaxed 32 placings of 2 pairs of endings, and has a work of separation of 0.80 J/m² for this one", "TiAlN₂ ends, before relaxing and in one cell of its face, in TiN, AlN at 2.1 Å", "TiAlN₂'s indices are on its ordered cell's axes, and its (001) is the (100) face of its parent rock salt"], "other_endings": ["in the same DFT with TiAlN₂ ending in AlN, TiN at 2.1 Å, which ranks 0.12 J/m² behind: contact potential −0.27 eV and work of separation 0.73 J/m², with a bare work function of 2.58 eV for TiAlN₂ and N–Ca nearest across (its joined cell's furthest atom, of Ca, moved 0.86 Å)"], "bonding": "shortest distance across 2.79 Å (N–Ca, the film's atom first); contacts within 1.17 times their covalent radii and 0.7 Å of both atoms' shortest: N–Ca 5.2 per nm² at 2.79 Å, Ti–Ca 11.7 per nm² at 3.11–3.33 Å", "structure": {"cell_A": [[3.928, 7.856, 0.0], [-7.856, 3.928, 0.0], [0.0, 0.0, 38.4]], "symbols": "Ca Ca Ca Ca Ca Ca Ca Ca Ca Ca Ca Ca Ca Ca Ca Ca Ca Ca Ca Ca Ca Ca Ca Ca Ca Al N Ti N Al N Ti N Al N Ti N Al N Ti N Al N Ti N Al N Ti N Al N Ti N Al N Ti N Al N Ti N Al N Ti N Al N Ti N Al N Ti N Al N Ti N Al N Ti N Al N Ti N Al N Ti N Al N Ti N Al N Ti N Al N Ti N Al N Ti N Al N Ti N Al N Ti N Al N Ti N Al N Ti N Al N Ti N Al N Ti N Al N Ti N", "substrate_atoms": 25, "positions_from_the_learned_potential_A": [[-3.93, 3.92, 7.02], [-1.97, 5.89, 9.7], [-3.93, 3.93, 12.46], [-1.96, 5.89, 15.23], [-3.68, 3.74, 18.04], [-3.93, 7.85, 7.02], [-1.97, 9.82, 9.7], [-3.93, 7.86, 12.46], [-1.98, 9.81, 15.22], [-4.1, 7.61, 18.04], [-3.93, 11.78, 7.02], [-5.89, 5.89, 9.7], [0.0, 0.0, 12.46], [-5.88, 5.87, 15.22], [-7.84, 3.93, 17.82], [-0.0, 3.92, 7.02], [1.96, 5.89, 9.7], [-0.0, 3.93, 12.46], [1.96, 5.92, 15.22], [0.2, 4.16, 18.04], [-0.0, 7.85, 7.02], [-1.97, 1.96, 9.7], [-0.0, 7.86, 12.46], [-1.94, 1.97, 15.22], [-0.22, 8.04, 18.04], [-4.55, 7.19, 31.3], [-2.6, 7.84, 31.38], [-2.59, 7.84, 29.23], [-4.56, 7.18, 29.22], [-4.55, 7.18, 27.15], [-2.59, 7.84, 27.15], [-2.59, 7.84, 25.07], [-4.56, 7.19, 25.07], [-4.57, 7.2, 22.97], [-2.59, 7.85, 22.99], [-2.57, 7.83, 20.96], [-4.54, 7.2, 20.88], [-3.24, 9.81, 31.3], [-1.29, 10.46, 31.38], [-1.28, 10.46, 29.23], [-3.25, 9.8, 29.22], [-3.25, 9.8, 27.15], [-1.28, 10.46, 27.15], [-1.28, 10.46, 25.07], [-3.25, 9.8, 25.07], [-3.24, 9.79, 22.99], [-1.27, 10.45, 22.98], [-1.3, 10.46, 20.89], [-3.25, 9.81, 20.98], [-5.86, 4.57, 31.3], [-3.9, 5.22, 31.38], [-3.9, 5.22, 29.23], [-5.86, 4.57, 29.22], [-5.86, 4.57, 27.15], [-3.9, 5.22, 27.15], [-3.9, 5.22, 25.07], [-5.86, 4.57, 25.07], [-5.85, 4.58, 22.99], [-3.91, 5.23, 22.99], [-3.89, 5.25, 20.96], [-5.87, 4.57, 20.98], [-1.94, 5.88, 31.3], [0.02, 6.53, 31.38], [0.03, 6.53, 29.23], [-1.94, 5.88, 29.22], [-1.94, 5.88, 27.15], [0.03, 6.53, 27.15], [0.03, 6.53, 25.07], [-1.94, 5.88, 25.07], [-1.94, 5.88, 23.02], [0.03, 6.53, 22.99], [0.01, 6.51, 20.96], [-1.94, 5.88, 21.06], [-0.63, 8.5, 31.3], [1.33, 9.15, 31.38], [1.34, 9.15, 29.23], [-0.63, 8.49, 29.22], [-0.63, 8.49, 27.15], [1.34, 9.15, 27.15], [1.33, 9.15, 25.07], [-0.63, 8.49, 25.07], [-0.61, 8.51, 22.97], [1.32, 9.16, 22.98], [-2.57, 1.3, 20.88], [-0.62, 8.48, 20.88], [-3.24, 3.26, 31.3], [-1.29, 3.91, 31.38], [-1.28, 3.91, 29.23], [-3.25, 3.26, 29.22], [-3.25, 3.26, 27.15], [-1.28, 3.91, 27.15], [-1.28, 3.91, 25.07], [-3.25, 3.26, 25.07], [-3.26, 3.25, 22.98], [-1.29, 3.91, 22.99], [-1.31, 3.92, 20.96], [-3.26, 3.27, 20.88], [0.68, 4.57, 31.3], [-5.21, 9.15, 31.38], [-5.21, 9.15, 29.23], [0.68, 4.57, 29.22], [0.68, 4.57, 27.15], [-5.21, 9.15, 27.15], [-5.21, 9.15, 25.07], [0.68, 4.57, 25.07], [0.7, 4.55, 22.97], [-5.22, 9.14, 22.98], [-5.22, 9.17, 20.88], [0.67, 4.56, 20.88], [1.99, 7.19, 31.3], [-3.9, 11.77, 31.38], [-3.9, 11.77, 29.23], [1.99, 7.18, 29.22], [1.99, 7.18, 27.15], [-3.9, 11.77, 27.15], [-3.9, 11.77, 25.07], [1.99, 7.19, 25.07], [1.98, 7.18, 22.99], [-3.9, 11.77, 23.01], [-3.9, 11.77, 21.04], [2.0, 7.19, 20.98], [-0.63, 1.95, 31.3], [-6.52, 6.53, 31.38], [-6.52, 6.53, 29.23], [-0.63, 1.95, 29.22], [-0.63, 1.95, 27.15], [-6.52, 6.53, 27.15], [-6.52, 6.53, 25.07], [-0.63, 1.95, 25.07], [-0.63, 1.96, 22.99], [-6.51, 6.54, 22.98], [-6.51, 6.51, 20.88], [-0.63, 1.95, 20.99]], "relaxed_positions_A": [[-3.93, 3.92, 7.02], [-1.97, 5.89, 9.7], [-3.93, 3.93, 12.46], [-1.96, 5.89, 15.2], [-3.64, 3.7, 18.07], [-3.93, 7.85, 7.02], [-1.97, 9.82, 9.7], [-3.93, 7.86, 12.46], [-1.99, 9.82, 15.21], [-4.13, 7.57, 18.07], [-3.93, 11.78, 7.02], [-5.89, 5.89, 9.7], [0.0, 0.0, 12.46], [-5.88, 5.87, 15.2], [-7.87, 3.95, 17.84], [-0.0, 3.92, 7.02], [1.96, 5.89, 9.7], [0.0, 3.93, 12.46], [1.96, 5.92, 15.2], [0.23, 4.2, 18.07], [-0.0, 7.85, 7.02], [-1.97, 1.96, 9.7], [0.0, 7.86, 12.46], [-1.94, 1.97, 15.2], [-0.27, 8.07, 18.07], [-4.56, 7.19, 31.27], [-2.6, 7.84, 31.35], [-2.6, 7.84, 29.2], [-4.56, 7.19, 29.19], [-4.56, 7.19, 27.12], [-2.6, 7.84, 27.12], [-2.6, 7.87, 25.02], [-4.53, 7.18, 25.04], [-4.57, 7.2, 22.88], [-2.6, 7.86, 22.94], [-2.57, 7.83, 20.85], [-4.54, 7.2, 20.8], [-3.25, 9.81, 31.27], [-1.29, 10.46, 31.35], [-1.29, 10.46, 29.2], [-3.25, 9.81, 29.19], [-3.25, 9.81, 27.12], [-1.29, 10.46, 27.12], [-1.24, 10.43, 25.02], [-3.26, 9.82, 25.03], [-3.25, 9.79, 22.93], [-1.26, 10.45, 22.92], [-1.32, 10.44, 20.75], [-3.26, 9.81, 20.91], [-5.87, 4.57, 31.27], [-3.91, 5.23, 31.35], [-3.9, 5.22, 29.2], [-5.87, 4.57, 29.19], [-5.87, 4.57, 27.12], [-3.9, 5.22, 27.12], [-3.94, 5.22, 25.02], [-5.88, 4.56, 25.03], [-5.85, 4.57, 22.93], [-3.92, 5.22, 22.94], [-3.89, 5.25, 20.85], [-5.88, 4.56, 20.91], [-1.94, 5.88, 31.27], [0.02, 6.53, 31.35], [0.02, 6.53, 29.2], [-1.94, 5.88, 29.19], [-1.94, 5.88, 27.12], [0.02, 6.53, 27.12], [0.06, 6.54, 25.02], [-1.94, 5.88, 25.03], [-1.94, 5.88, 22.98], [0.04, 6.53, 22.94], [0.01, 6.5, 20.84], [-1.94, 5.88, 21.04], [-0.63, 8.5, 31.27], [1.33, 9.15, 31.35], [1.33, 9.15, 29.2], [-0.63, 8.5, 29.19], [-0.63, 8.5, 27.12], [1.33, 9.15, 27.12], [1.29, 9.18, 25.02], [-0.64, 8.47, 25.04], [-0.62, 8.51, 22.88], [1.31, 9.16, 22.92], [-2.56, 1.32, 20.74], [-0.62, 8.47, 20.8], [-3.25, 3.26, 31.27], [-1.29, 3.92, 31.35], [-1.29, 3.91, 29.2], [-3.25, 3.26, 29.19], [-3.25, 3.26, 27.12], [-1.29, 3.91, 27.12], [-1.28, 3.88, 25.02], [-3.24, 3.28, 25.04], [-3.27, 3.25, 22.88], [-1.28, 3.9, 22.94], [-1.32, 3.93, 20.85], [-3.26, 3.28, 20.8], [0.68, 4.57, 31.27], [-5.22, 9.15, 31.35], [-5.21, 9.15, 29.2], [0.68, 4.57, 29.19], [0.68, 4.57, 27.12], [-5.21, 9.15, 27.12], [-5.24, 9.1, 25.02], [0.65, 4.58, 25.04], [0.69, 4.55, 22.88], [-5.22, 9.13, 22.92], [-5.24, 9.18, 20.75], [0.66, 4.56, 20.8], [1.99, 7.19, 31.27], [-3.91, 11.77, 31.35], [-3.9, 11.77, 29.2], [1.99, 7.19, 29.19], [1.99, 7.19, 27.12], [-3.9, 11.77, 27.12], [-3.9, 11.77, 25.02], [2.0, 7.19, 25.03], [1.97, 7.18, 22.93], [-3.9, 11.77, 22.97], [-3.9, 11.77, 20.95], [2.0, 7.2, 20.91], [-0.63, 1.95, 31.27], [-6.53, 6.53, 31.35], [-6.52, 6.53, 29.2], [-0.63, 1.95, 29.19], [-0.63, 1.95, 27.12], [-6.52, 6.53, 27.12], [-6.5, 6.58, 25.02], [-0.63, 1.94, 25.03], [-0.64, 1.97, 22.92], [-6.51, 6.55, 22.92], [-6.5, 6.5, 20.74], [-0.62, 1.94, 20.91]], "largest_force_eV_per_A": 0.065}, "run_times": ["structure search with the learned potential PET-MAD and D3 (133 atoms): 232 s on 16 vCPUs (AMD EPYC).", "r²SCAN+rVV10 relaxation of a slab in our DFT code, 4 runs (108 to 133 atoms): 36 to 417 s each on 16 vCPUs (AMD EPYC, Intel Xeon).", "r²SCAN+rVV10 single point of a slab in our DFT code, 4 runs (108 to 133 atoms): 94 to 449 s each on 16 vCPUs (AMD EPYC, Intel Xeon).", "r²SCAN+rVV10 relaxation of a slab in our DFT code (25 atoms): 28 s on 16 vCPUs (AMD EPYC).", "r²SCAN+rVV10 single point of a slab in our DFT code (25 atoms): 30 s on 16 vCPUs (AMD EPYC)."]}